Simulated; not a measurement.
{"series": "Ions by the loss of OtBu from In(OtBu)X2, in the gas", "what_changes": "the ligand X", "about": "These values are gathered from the members' own records, and the series may have further members that aren't given here. A pair of members is compared in the methods that have both. The methods disagree on it if two put it in opposite orders, each by more than any stated margin, and it's otherwise too close to tell if one is within that margin. Signs are counted likewise. A percentage is null where the mean size is within the margin. Agreement between methods doesn't show that they're right.", "quantities": [{"quantity": "the threshold at 0 K of dissociative attachment, with the electron on what is lost, in eV", "methods_and_checks": ["A threshold is the least energy that an electron has to bring for the parts at rest, with no barrier or resonance calculated, and a negative one means that the step gives out energy. Single points in PySCF, in a triple-zeta basis with diffuse functions (quadruple zeta for CCSD(T)), on ωB97X-D3(BJ) structures, with a shared spin–orbit shift and, unless the value is vertical, zero-point energy. A member may never have been made. Each ion has the lowest form that any start reached. Other isomers weren't searched for, and may lie lower. Thresholds of attachment aren't checked against measurements."], "members": [{"member": "e⁻ + InMe2(OtBu) → InMe2 + OtBu⁻ (X = Me)", "ωB97M-V": 1.71, "PBE0-D3(BJ)": 1.62, "r²SCAN-D4": 1.55, "B2GP-PLYP-D3(BJ)": 1.72}, {"member": "e⁻ + InCl2(OtBu) → InCl2 + OtBu⁻ (X = Cl)", "ωB97M-V": 1.27, "PBE0-D3(BJ)": 1.18, "r²SCAN-D4": 1.12, "B2GP-PLYP-D3(BJ)": 1.28}], "agreement": {"margin": 0.05, "all methods": {"on_each_member's_sign": {"agree": 2, "disagree": 0}, "on_each_pair's_order": {"agree": 1, "disagree": 0}}, "PBE0-D3(BJ) against ωB97M-V": {"on_each_member's_sign": {"agree": 2, "disagree": 0}, "on_each_pair's_order": {"agree": 1, "disagree": 0}, "mean_difference": -0.09, "mean_absolute_difference_as_percent_of_the_mean_size": 6.0, "mean_absolute_difference_in_changes_between_members_as_percent_of_their_mean_size": 0.0}, "r²SCAN-D4 against ωB97M-V": {"on_each_member's_sign": {"agree": 2, "disagree": 0}, "on_each_pair's_order": {"agree": 1, "disagree": 0}, "mean_difference": -0.155, "mean_absolute_difference_as_percent_of_the_mean_size": 10.4, "mean_absolute_difference_in_changes_between_members_as_percent_of_their_mean_size": 2.3}, "B2GP-PLYP-D3(BJ) against ωB97M-V": {"on_each_member's_sign": {"agree": 2, "disagree": 0}, "on_each_pair's_order": {"agree": 1, "disagree": 0}, "mean_difference": 0.01, "mean_absolute_difference_as_percent_of_the_mean_size": 0.7, "mean_absolute_difference_in_changes_between_members_as_percent_of_their_mean_size": 0.0}}}, {"quantity": "the threshold at 0 K of dissociative ionisation, in eV", "methods_and_checks": ["A threshold is the least energy that an electron has to bring for the parts at rest, with no barrier or resonance calculated, and a negative one means that the step gives out energy. Single points in PySCF, in a triple-zeta basis with diffuse functions (quadruple zeta for CCSD(T)), on ωB97X-D3(BJ) structures, with a shared spin–orbit shift and, unless the value is vertical, zero-point energy. A member may never have been made. Each ion has the lowest form that any start reached. Other isomers weren't searched for, and may lie lower. The check that follows covers only the members that are marked as within it. On 16 measured thresholds of dissociative ionisation (of halomethanes, three hydrides and three carbonyls), ωB97M-V is off by a mean of 0.25 eV (2.1%), which passes the limit of 3% that was set beforehand, as do its trends."], "members": [{"member": "e⁻ + InMe2(OtBu) → InMe2⁺ + OtBu + 2 e⁻ (X = Me)", "ωB97M-V": 9.3, "PBE0-D3(BJ)": 9.09, "r²SCAN-D4": 9.16, "B2GP-PLYP-D3(BJ)": 9.33}, {"member": "e⁻ + InCl2(OtBu) → InCl2⁺ + OtBu + 2 e⁻ (X = Cl)", "ωB97M-V": 11.13, "PBE0-D3(BJ)": 10.99, "r²SCAN-D4": 11.06, "B2GP-PLYP-D3(BJ)": 11.24}], "agreement": {"margin": 0.05, "all methods": {"on_each_member's_sign": {"agree": 2, "disagree": 0}, "on_each_pair's_order": {"agree": 1, "disagree": 0}}, "PBE0-D3(BJ) against ωB97M-V": {"on_each_member's_sign": {"agree": 2, "disagree": 0}, "on_each_pair's_order": {"agree": 1, "disagree": 0}, "mean_difference": -0.175, "mean_absolute_difference_as_percent_of_the_mean_size": 1.7, "mean_absolute_difference_in_changes_between_members_as_percent_of_their_mean_size": 3.8}, "r²SCAN-D4 against ωB97M-V": {"on_each_member's_sign": {"agree": 2, "disagree": 0}, "on_each_pair's_order": {"agree": 1, "disagree": 0}, "mean_difference": -0.105, "mean_absolute_difference_as_percent_of_the_mean_size": 1.0, "mean_absolute_difference_in_changes_between_members_as_percent_of_their_mean_size": 3.8}, "B2GP-PLYP-D3(BJ) against ωB97M-V": {"on_each_member's_sign": {"agree": 2, "disagree": 0}, "on_each_pair's_order": {"agree": 1, "disagree": 0}, "mean_difference": 0.07, "mean_absolute_difference_as_percent_of_the_mean_size": 0.7, "mean_absolute_difference_in_changes_between_members_as_percent_of_their_mean_size": 4.4}}}, {"quantity": "the threshold at 0 K of dissociative attachment, with the electron on what remains, in eV", "methods_and_checks": ["A threshold is the least energy that an electron has to bring for the parts at rest, with no barrier or resonance calculated, and a negative one means that the step gives out energy. Single points in PySCF, in a triple-zeta basis with diffuse functions (quadruple zeta for CCSD(T)), on ωB97X-D3(BJ) structures, with a shared spin–orbit shift and, unless the value is vertical, zero-point energy. A member may never have been made. Each ion has the lowest form that any start reached. Other isomers weren't searched for, and may lie lower. Thresholds of attachment aren't checked against measurements."], "members": [{"member": "e⁻ + InMe2(OtBu) → InMe2⁻ + OtBu (X = Me)", "ωB97M-V": 2.25, "PBE0-D3(BJ)": 2.13, "r²SCAN-D4": 2.09, "B2GP-PLYP-D3(BJ)": 2.31}, {"member": "e⁻ + InCl2(OtBu) → InCl2⁻ + OtBu (X = Cl)", "ωB97M-V": -0.27, "PBE0-D3(BJ)": -0.37, "r²SCAN-D4": -0.37, "B2GP-PLYP-D3(BJ)": -0.23}], "agreement": {"margin": 0.05, "all methods": {"on_each_member's_sign": {"agree": 2, "disagree": 0}, "on_each_pair's_order": {"agree": 1, "disagree": 0}}, "PBE0-D3(BJ) against ωB97M-V": {"on_each_member's_sign": {"agree": 2, "disagree": 0}, "on_each_pair's_order": {"agree": 1, "disagree": 0}, "mean_difference": -0.11, "mean_absolute_difference_as_percent_of_the_mean_size": 8.7, "mean_absolute_difference_in_changes_between_members_as_percent_of_their_mean_size": 0.8}, "r²SCAN-D4 against ωB97M-V": {"on_each_member's_sign": {"agree": 2, "disagree": 0}, "on_each_pair's_order": {"agree": 1, "disagree": 0}, "mean_difference": -0.13, "mean_absolute_difference_as_percent_of_the_mean_size": 10.3, "mean_absolute_difference_in_changes_between_members_as_percent_of_their_mean_size": 2.4}, "B2GP-PLYP-D3(BJ) against ωB97M-V": {"on_each_member's_sign": {"agree": 2, "disagree": 0}, "on_each_pair's_order": {"agree": 1, "disagree": 0}, "mean_difference": 0.05, "mean_absolute_difference_as_percent_of_the_mean_size": 4.0, "mean_absolute_difference_in_changes_between_members_as_percent_of_their_mean_size": 0.8}}}]}